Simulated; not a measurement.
{"formula": "MgHgS2", "space_group": "P3m1", "property": "point defect", "of": {"defect": "N on S's site", "site": ["S", "1b", "1/3", "2/3", 0.105]}, "method": {"name": "r²SCAN supercell at one k-point, searched from several starting structures in PBEsol, corrected for its size, and set against HSE06's band edges", "program": "VASP 6.6.1, with our DFT code for the band edges and the permittivity, and pydefect 0.10.1 for the correction", "known_error": "Twenty-four acceptors' levels were 0.26 eV from measured ones on average, and mostly too deep; formation energies were 0.5 eV off for Schottky and Frenkel pairs, nearly all in halides, and a like calculation of neutral oxygen vacancies was 0.8 eV off."}, "notes": ["The band edges are HSE06's, by our DFT code, 1.7 eV apart. Aligned by the mean electrostatic potential, HSE06's valence-band top lies 0.37 eV below r²SCAN's, and its conduction-band bottom 0.20 eV above r²SCAN's, whose gap is 1.16 eV with the supercell's settings. These values leave out spin–orbit coupling, which narrows the ground state's gap by 0.03 eV. Unless it is said below, a deep level stays put while those edges move, so its depth changes by that edge's shift.", "Only the nearest neighbours are listed, so longer bonds may be left out."], "caution": "Some of these results are doubtful; see the notes after them.", "structure": {"cell": {"a": 4.108, "c": 6.66}, "sites": [["Mg", "1a", 0, 0, 0], ["Hg", "1b", "1/3", "2/3", 0.4892], ["S", "1a", 0, 0, 0.6309], ["S", "1b", "1/3", "2/3", 0.105]], "relaxed_in": "r²SCAN", "starting_structure": "a calculated one from the Open Quantum Materials Database"}, "values": {"stable_charges": null, "transition_levels": null, "formation_energy_with_fermi_level_at_valence_band_top_eV": null, "formation_energy_with_fermi_level_in_mid_gap_eV": null}, "ground_state": {"method": "r²SCAN", "program": "our DFT code", "energy_above_hull_meV_per_atom": 40, "magnetic_order": "none"}, "notes_on_the_results": {"notes": ["Charges from +3 to −1 were calculated, in a supercell of 48 atoms whose images lie 10.6 Å apart. There, at one mean-value k-point, away from Γ, VASP relaxed 17 defect structures with PBEsol, and then, with r²SCAN, the best at each charge that the defect held. A relaxation stops, often at its first step in the second functional, once it is predicted to gain under 4 meV more in the first or 8 meV in the second, and that gain is counted. One that runs out of steps may have up to 50 meV left. The size correction (after Kumagai and Oba) uses a static permittivity of 10.0 to 12.1 by axis. Of two sites it is on the one that is lowest at a charge of −1, by 0.19 eV in PBEsol. Its other charges were started only there, and on another site its levels may differ.", "The defect's levels aren't settled, since at a charge of 0 the whole cell rearranged. Started from the same rearrangement, the perfect supercell gains nothing that matters in PBEsol, so the rearrangement is the defect's own, and reaches too far for this cell.", "The study goes on without counting those runs of the defect, so none of the numbers below is settled. As the Fermi level rises through the gap, the defect's charge goes from +3 to +2, then −1. (+3/+2) lies 0.48 eV above the valence-band top and 1.25 eV below the conduction-band bottom. (+2/−1) lies 0.56 eV above the valence-band top and 1.17 eV below the conduction-band bottom. It takes more than one electron at once (negative U), and there the charge +1 lies 0.30 eV higher and 0 lies 0.35 eV higher with its hole self-trapped (and its self-interaction taken out). A missing state could only deepen the acceptor level.", "At a charge of −1, it has 3 Mg at 2.05 Å and 1 Hg at 2.17 Å, where S had 3 Mg at 2.47 Å and 1 Hg at 2.56 Å. At a charge of +2, with one unpaired electron and 92% of the atoms' spin on one S and one N, it has 1 S at 1.66 Å and 3 Mg at 2.21 Å, where S had 3 Mg at 2.47 Å and 1 Hg at 2.56 Å (of which 1 Hg is now 4.00 Å away), and lies 0.7 Å off the site, and one S atom has moved 1.6 Å towards the defect's site. At a charge of +3, it has 1 S at 1.68 Å and 3 Mg at 2.14 to 2.18 Å, where S had 3 Mg at 2.47 Å and 1 Hg at 2.56 Å (of which 1 Hg is now 4.14 Å away), and lies 0.7 Å off the site, and one S atom has moved 2.2 Å towards the defect's site, and two S have formed a bond of 2.15 Å.", "Formation energy, not settled: 3.71 eV with the Fermi level in mid-gap (2.41 eV at the valence-band top and 2.84 eV at the conduction-band bottom), under the conditions of growth that favour the defect most, with chemical potentials, counted from the elements at 0 K, of −1.03 eV for N and −0.48 eV for S, in equilibrium with elemental Hg, N₂ gas at 1000 K and 1 bar and solid HgS from the Materials Project. These energies put the crystal 40 meV per atom above its competing phases of other formulas, so it is taken as level with them, which narrows the chemical potentials' range or fixes them.", "At a charge of 0 the defect can capture an electron from the conduction-band bottom, which frees 1.51 eV. Its luminescence isn't settled, since its levels aren't, so these numbers are only for information. The atoms then move, by 3.1 amu^½ Å in mass-weighted distance, and give 0.56 eV to phonons, so the emission peaks at 0.96 eV. Of that relaxation, 0.18 eV is the correction for the cell's size, mostly for the ions' polarisation beyond it. The motion and its forces are only those within the cell. By the forces that set off that motion, the phonons' mean energy is 41 meV, and so the Huang–Rhys factor is 14. That makes the band 0.36 eV wide at half its height in the cold, and 0.44 eV at 300 K. The two states' parabolas cross 0.41 eV up, which is the classical barrier to capture without light. Any error in HSE06's gap passes into these energies. This capture is at the level (0/−1), 0.22 eV above the valence-band top and 1.51 eV below the conduction-band bottom. That isn't among the levels above, since the state at a charge of 0 misses being stable by 0.35 eV where it comes nearest. In that state the hole traps itself. 38% of its orbital is on one N, with 18% in all on two S and 11% on one Hg nearby. The N's 3 bonds to Mg, of 2.05 Å, lengthen by between 0.09 and 0.13 Å, and its bond to Hg, of 2.17 Å, hardly changes.", "At a charge of 0 and −1 at least one starting structure didn't settle, or rearranged the whole cell, and is left out.", "These further numbers aren't settled. A state at a charge of 0 isn't counted, since the whole cell rearranged. If it is counted, then by r²SCAN's own states, at +3, +2, +1, 0 and −1, without the trapped one, the uncounted state at a charge of 0 misses being stable by 0.94 eV.", "The remaining notes are on the crystal's structure and ground state.", "Another structure of this formula, one from Alexandria in space group Pna2_1, lies 5 meV per atom below the crystal.", "Without spin–orbit coupling, a narrow gap in r²SCAN of a compound of Sb, Te, Hg or Tl can be too wide as well as too narrow."]}, "run_times": {"this_property": ["Our DFT code, r²SCAN single point (4 atoms, 144 k-points): 5 s on 4 vCPUs (Intel Xeon).", "Our DFT code, HSE06 single point (4 atoms, 196 k-points): 22 s on 16 vCPUs (Intel Xeon).", "Our DFT code, r²SCAN single point with band energies (4 atoms, 240 k-points, bands at 4 k-points): 5 s on 4 vCPUs (Intel Xeon).", "Our DFT code, r²SCAN DFPT Γ-point phonons, permittivity and Born charges with their ground state (4 atoms, 288 k-points, 1,125-point k-mesh for the density and further k-points of its own for the field's response): 25 s on 16 vCPUs (AMD EPYC).", "pydefect, finite-size charge corrections, 21 runs: 2 to 3 s each on 4 vCPUs, summing to 43 s.", "Its runs, timed or not, include those on the perfect crystal, and any on an element, but not those behind its hull of competing phases."]}}